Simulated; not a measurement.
{"formula": "NaPdIO6", "space_group": "P-31c", "property": "relaxed structure and formation energy", "method": {"name": "r²SCAN", "program": "dft", "known_error": "On oxides and halides in our tests, it missed measured formation enthalpies by 0.07 eV per atom and volumes by 1% on average. Its competing phases and elements may have used any of our builds. Put on one zero, their energies agreed within 0.13 meV per atom in nine of ten, but about one magnetic run in fifty ended in another state."}, "notes": ["A learned potential took the relaxation's first steps, and DFT finished it. No distortion of lower symmetry was looked for, except any that an order of spins or orbitals brings, so the crystal may be unstable against one.", "The values with spin–orbit coupling rest on a further run, with no atom moved. All the others leave it out.", "The hull is built from a list of measured and predicted phases of these elements, in the same method. Most of those were relaxed by a learned potential and then loosely by DFT, which in a few left the potential's cell as it was.", "In our tests the cohesive energies of 22 transition metals missed by 0.4 eV per atom on average, and a compound carries its elements' errors in proportion.", "The formation energy is relative to bcc Na, fcc Pd (ferromagnetic in r²SCAN, unlike the real metal; the moments lower that metal by about 10 meV per Pd atom), solid I₂ and O₂ molecules.", "In our tests on compounds of Rh, Ir, Pd, Pt or Au with oxygen or a halogen, the gap in r²SCAN was typically 30 to 50% narrower than HSE06's, which may itself be too wide."], "values": {"formation_energy_eV_per_atom": -0.705, "energy_above_hull_meV_per_atom": 0, "cohesive_energy_eV_per_atom": 3.31, "band_gap_eV": 2.14, "gap_is_direct": false, "least_direct_gap_eV": 2.15, "density_g_per_cm3": 5.01, "volume_Å3_per_atom": 12.97, "magnetic_order": "none", "formation_energy_with_spin_orbit_eV_per_atom": -0.697, "band_gap_with_spin_orbit_eV": 2.13, "least_direct_gap_with_spin_orbit_eV": 2.13, "dimensions_of_bonding": 3, "is_polar": false, "nearest_neighbours_Å": {"I–O": 1.9, "Pd–O": 2.0, "Na–O": 2.4}, "neighbours": {"Na": "6 O at 2.40 Å [NaO₆ octahedron, angles 85 to 95°]", "Pd": "6 O at 2.00 Å [PdO₆ octahedron, angles 79 to 94°]", "I": "6 O at 1.90 Å [IO₆ octahedron, angles 84 to 94°]", "O": "1 I at 1.90 Å, 1 Pd at 2.00 Å (I–O–Pd 99°) and 1 Na at 2.40 Å"}, "shortest_distances_of_other_pairs_Å": {"Na–Pd": 3.92}, "lowest_mixture_of_other_formulas": [{"formula": "NaIO3", "space_group": "Pnma", "share_of_atoms": 0.556, "formation_energy_eV_per_atom": -0.956, "structure_is_from": "the Materials Project"}, {"formula": "PdO2", "space_group": "Pnnm", "share_of_atoms": 0.333, "formation_energy_eV_per_atom": -0.449, "structure_is_by_analogy": true}, {"formula": "O2", "space_group": "C2/m", "share_of_atoms": 0.111, "formation_energy_eV_per_atom": -0.028, "structure_is_from": "the Materials Project"}], "energy_above_that_mixture_meV_per_atom": -21}, "structure": {"cell": {"a": 5.13, "c": 10.242}, "sites": [["Na", "2b", 0, 0, 0], ["Pd", "2c", "1/3", "2/3", 0.25], ["I", "2d", "2/3", "1/3", 0.25], ["O", "12i", 0.015, 0.3743, 0.646]], "relaxed_in": "r²SCAN", "before_relaxation": {"source": "a calculated one from the Alexandria database", "space_group": "P-31c", "cell": {"a": 5.21, "c": 10.518}, "sites": [["Na", "2b", 0, 0, 0], ["Pd", "2c", "1/3", "2/3", 0.25], ["I", "2d", "2/3", "1/3", 0.25], ["O", "12i", 0.0157, 0.3766, 0.6467]]}}, "notes_on_the_results": {"notes": ["Through its 6 O, Na shares corners with 6 Pd and 6 I. Through its 6 O, Pd shares edges with 3 I, and corners with 6 Na. Through its 6 O, I shares edges with 3 Pd, and corners with 6 Na.", "Another structure of this formula, one from OQMD in space group P312, is level with the crystal, and has nearly the same volume.", "No moments survive from a start with parallel spins.", "The band gap is indirect, from a point near k = (0.56, −0.27, 0.34) to a point near k = (0.33, 0.29, 0.25). At their nearest, the two edges' k-points lie 0.26 Å⁻¹ apart. The least direct gap lies at a point near k = (0.59, −0.29, 0.41). Here k is in the reciprocal axes of the conventional cell."]}, "run_times": {"relaxation_and_ground_state": ["The learned potential PET-MAD, first guess at the structure, which DFT may not use (18 atoms): 7 s on 4 vCPUs (AMD EPYC).", "r²SCAN single point, 3 runs (18 atoms): from 10 s (32 k-points) to 30 s (256 k-points) on 4 vCPUs (Intel Xeon), summing to 59 s.", "r²SCAN relaxation (18 atoms, 48 k-points, 6 steps): 21 s on 4 vCPUs (Intel Xeon).", "r²SCAN single point with band energies, 4 runs (18 atoms, 48 k-points): from 14 s (bands at 35 k-points) to 24 s (bands at 42 k-points) on 4 vCPUs (Intel Xeon), summing to 76 s.", "r²SCAN+SOC single point with band energies (18 atoms, 32 k-points, bands at 13 k-points): 14 s on 16 vCPUs (Intel Xeon).", "Together these used 15 vCPU-minutes."]}}